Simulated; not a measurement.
{"material": "amorphous SiO₂/largely crystalline HfO₂ with an oxide layer of 75% Mo and 25% Tc", "family": "dipole layers between amorphous silica and largely crystalline hafnia", "design": {"dopant": "Tc", "codopant": "Mo", "share": 75}, "added_cations_1e14_per_cm2": {"Mo": 5.44, "Tc": 1.81}, "method": "Learned potentials made this structure. NEP89 quenched the two films, and PET-MAD relaxed them, and then, with every mass set to 25 u, melted the middle of the stack at 5000 K, held it at 3200 K for 4.5 ps, cooled it to 1400 K in 9 ps and then to 100 K, and relaxed it. r²SCAN at 500 eV (PAW, Γ point, dipole correction) then relaxed it for up to 12 steps, towards 0.12 eV/Å. Atoms tagged 0 stayed where the potentials put them, and those tagged 2 moved as one body. The undoped stacks' and crystalline oxides' values were calculated beforehand in the DFT code, with the same PAW files. A threshold shift is the vacuum step of a blank, which is the same stack with a layer of HfO₂, less this stack's. In trials with Tc alone, no chain of bonds joined the silica to the hafnia in 8 of 11 cells. The shift of such a cell is that of two separate faces with the oxide between them, and not of a bonded gate stack.", "check_against_measurements": "This method missed its check: for six elements, differences between mean shifts were 0.32 V off, where 0.25 was allowed and predicting no change gives 0.44. That supports a large change's direction, and not its size. The other quantities are unchecked. No measured shift was compared for Mo. No measured shift was compared for Tc.", "limits": "There is no silicon channel, gate metal or fixed charge, and the layer was put at the interface by hand. The potentials have no explicit long-range electrostatics. PET-MAD's energies favour large dipoles more than r²SCAN's do, so it probably exaggerates differences between layers. The slab's free faces can set its gap. The melt's height is fixed by an assumed volume for each oxide, which the added thickness mostly repeats.", "note": "This is one small glass. Its step scatters from glass to glass by 0.6 to 1.2 V, depending on the layer, so only the mean of many is a prediction. A state's shares are as the DFT code divides it among the atoms, and another division would give other shares.", "zero_of_the_shifts": "The blank only adds HfO₂ to HfO₂, which should shift nothing, yet its vacuum step lies 0.26 ± 0.05 V from that of the stack with no layer, for an unknown cause. So the zero of these shifts is unsure by about that much, and those from the blank were mostly more negative than the measured ones.", "r2SCAN": {"vacuum_step_hafnia_less_silica_eV": -1.733, "slab_gap_eV": 2.217, "highest_filled_state_shares": {"Si": 0.0, "O": 0.96, "Hf": 0.04, "Mo": 0.0, "Tc": 0.0}, "lowest_empty_state_shares": {"Si": 0.01, "O": 0.5, "Hf": 0.0, "Mo": 0.01, "Tc": 0.48}, "threshold_shift_V": -0.572, "largest_force_left_eV_per_angstrom": 0.108, "dopants": {"Mo": {"effective_coordination_number": 3.81, "oxygen_bond_angstrom": 1.771, "share_of_its_oxygens_on_Si": 0.17, "share_of_its_oxygens_on_Hf": 0.46}, "Tc": {"effective_coordination_number": 3.76, "oxygen_bond_angstrom": 1.715, "share_of_its_oxygens_on_Si": 0.12, "share_of_its_oxygens_on_Hf": 0.25}}, "Si_O_Si_bridges": 45, "oxygens_on_one_Si": 6, "O_O_bonds": 0}, "structure_from_the_learned_potentials": {"cell_angstrom": [10.5, 10.5, 31.0], "elements": "Si O Si Si Si O O Si O O Si O O O O O Si O Si O O O O Si O Si Si O O O O Si O O O Si Si Si O O O Si Si Si Si O Si O O O O O O Si O O Si O O O O O O O O O Si O O Si O O Hf Hf O O O O Hf O Hf O O O O O O O Hf O O O O Hf Hf O O O Hf Hf O O Hf Hf O O O Hf O O O O O O O Hf Hf O Hf O O O O O O O O Hf O Hf O Hf Hf O O Hf O Hf O Hf O Hf Hf O O O O O O O Mo O Tc O O O O O Tc O O O Mo O O O O Mo Mo O O Mo O O O Mo O", "tags": "000101000001100001110101011000110100001110110110101011000011010011101011212221211122111211212222122122212211221122212211112211121211211221221111111111111111111111111111111111111", "positions_angstrom": [[4.517, 4.554, 6.066], [3.075, 4.313, 6.76], [4.161, 9.939, 6.084], [7.834, 8.07, 12.372], [8.043, 7.101, 6.149], [4.296, 0.623, 10.089], [4.951, 3.144, 5.41], [3.866, 0.668, 8.564], [1.1, 3.578, 8.426], [8.564, 9.489, 8.515], [5.426, 1.963, 6.427], [10.122, 0.111, 10.507], [8.104, 1.73, 17.073], [9.339, 2.092, 8.155], [1.422, 2.11, 6.319], [8.844, 5.83, 5.553], [1.598, 0.598, 6.9], [1.176, 8.006, 14.503], [3.659, 0.893, 11.546], [8.314, 8.793, 10.999], [9.036, 8.365, 6.211], [3.907, 5.106, 11.235], [6.899, 2.22, 6.993], [1.137, 7.202, 10.432], [2.257, 0.732, 8.378], [4.161, 6.545, 10.514], [9.408, 9.26, 9.903], [7.51, 6.721, 7.647], [4.508, 1.939, 7.781], [8.569, 0.456, 6.258], [3.469, 5.472, 21.491], [0.269, 8.342, 13.236], [5.689, 4.797, 7.173], [3.408, 4.293, 13.675], [2.621, 10.382, 5.864], [6.006, 6.187, 7.946], [9.541, 4.578, 6.268], [8.461, 1.982, 6.774], [4.589, 7.722, 11.544], [5.398, 6.248, 9.47], [2.691, 7.07, 9.93], [9.264, 9.726, 7.048], [3.225, 3.927, 12.101], [2.699, 8.036, 15.121], [1.624, 3.633, 6.874], [2.051, 0.66, 11.465], [0.501, 0.501, 11.804], [5.227, 0.574, 5.612], [7.476, 6.525, 11.986], [0.638, 4.596, 6.009], [1.636, 3.861, 11.769], [5.017, 7.252, 7.225], [0.298, 9.951, 13.014], [4.84, 8.75, 12.783], [9.304, 4.631, 7.902], [4.519, 5.859, 5.076], [5.155, 7.275, 5.598], [0.322, 10.137, 7.092], [2.68, 3.525, 16.376], [4.38, 10.296, 12.488], [6.736, 7.377, 5.214], [4.026, 8.44, 18.546], [4.384, 8.617, 5.177], [4.37, 9.854, 7.723], [1.062, 7.682, 11.979], [9.855, 3.456, 10.376], [0.207, 4.472, 11.331], [8.979, 3.137, 5.752], [6.838, 3.855, 12.599], [10.008, 3.449, 8.787], [3.875, 2.455, 11.907], [0.463, 5.744, 10.364], [3.728, 2.868, 24.404], [5.581, 3.636, 21.691], [8.971, 1.457, 23.919], [3.73, 1.495, 25.879], [1.98, 3.986, 24.102], [3.135, 0.574, 18.514], [0.229, 2.871, 24.4], [7.298, 2.769, 22.324], [5.6, 0.01, 21.866], [3.758, 3.087, 22.37], [5.476, 1.457, 23.918], [3.726, 6.755, 25.85], [5.349, 6.473, 19.663], [0.29, 8.077, 22.291], [7.724, 0.109, 21.714], [1.983, 9.242, 24.09], [7.578, 5.666, 19.548], [3.897, 8.297, 14.028], [7.228, 4.316, 25.923], [9.35, 9.157, 19.647], [3.725, 4.313, 25.925], [0.231, 8.125, 24.371], [5.476, 5.464, 25.488], [8.977, 3.982, 24.108], [9.239, 1.627, 19.639], [3.734, 9.551, 25.909], [8.981, 0.201, 25.496], [1.894, 0.097, 21.812], [5.476, 3.983, 24.112], [0.23, 4.316, 25.917], [7.231, 8.122, 24.375], [2.216, 9.37, 18.238], [0.227, 6.755, 25.842], [5.474, 6.71, 23.896], [8.68, 4.22, 20.506], [9.002, 8.893, 21.561], [5.485, 9.24, 24.093], [1.98, 6.715, 23.892], [0.17, 2.972, 17.734], [2.152, 1.773, 20.804], [7.225, 1.497, 25.88], [0.232, 9.553, 25.909], [0.23, 1.496, 25.87], [9.005, 1.693, 21.655], [3.732, 8.123, 24.372], [7.225, 6.756, 25.851], [9.364, 5.226, 22.013], [3.699, 7.883, 22.318], [6.199, 10.102, 18.161], [0.082, 3.065, 22.265], [8.972, 6.712, 23.893], [7.235, 9.552, 25.914], [7.17, 8.123, 22.342], [4.081, 5.308, 17.616], [10.306, 0.155, 21.909], [1.98, 5.464, 25.481], [6.6, 5.407, 21.616], [7.226, 2.869, 24.406], [0.656, 7.994, 17.945], [3.828, 2.114, 19.384], [8.978, 5.463, 25.483], [2.406, 6.614, 19.488], [9.042, 6.216, 18.229], [5.483, 0.201, 25.497], [1.984, 1.459, 23.917], [2.016, 7.171, 21.475], [8.98, 9.24, 24.091], [1.984, 0.201, 25.494], [1.968, 9.103, 20.45], [2.038, 3.773, 21.547], [5.478, 7.168, 21.669], [7.076, 4.398, 17.973], [3.732, 0.01, 22.429], [5.914, 7.814, 16.842], [10.272, 1.19, 15.525], [7.596, 5.605, 14.632], [2.701, 9.088, 16.316], [5.474, 8.986, 20.652], [9.398, 8.002, 18.185], [6.478, 8.724, 13.008], [9.411, 1.664, 14.132], [8.875, 6.78, 20.937], [5.204, 2.218, 17.805], [10.4, 1.839, 12.575], [8.734, 8.766, 16.83], [0.148, 8.217, 9.615], [5.778, 8.497, 18.365], [7.304, 7.755, 19.11], [0.801, 5.452, 21.61], [2.92, 6.493, 15.637], [2.453, 4.736, 15.21], [6.216, 3.27, 15.496], [5.062, 3.952, 19.818], [8.114, 0.633, 13.909], [0.485, 0.206, 17.945], [3.761, 5.441, 19.258], [7.926, 5.062, 13.068], [2.604, 3.859, 19.552], [9.761, 4.866, 12.569], [9.833, 1.542, 17.945], [8.8, 3.207, 14.432], [0.813, 4.719, 14.825], [9.177, 7.985, 13.33], [6.653, 2.913, 17.075], [5.289, 1.615, 20.729]]}, "structure_after_r2SCAN": {"cell_angstrom": [10.5, 10.5, 31.0], "elements": "Si O Si Si Si O O Si O O Si O O O O O Si O Si O O O O Si O Si Si O O O O Si O O O Si Si Si O O O Si Si Si Si O Si O O O O O O Si O O Si O O O O O O O O O Si O O Si O O Hf Hf O O O O Hf O Hf O O O O O O O Hf O O O O Hf Hf O O O Hf Hf O O Hf Hf O O O Hf O O O O O O O Hf Hf O Hf O O O O O O O O Hf O Hf O Hf Hf O O Hf O Hf O Hf O Hf Hf O O O O O O O Mo O Tc O O O O O Tc O O O Mo O O O O Mo Mo O O Mo O O O Mo O", "tags": "000101000001100001110101011000110100001110110110101011000011010011101011212221211122111211212222122122212211221122212211112211121211211221221111111111111111111111111111111111111", "positions_angstrom": [[4.517, 4.554, 6.066], [3.075, 4.313, 6.76], [4.161, 9.939, 6.084], [7.932, 7.956, 12.382], [8.043, 7.101, 6.149], [4.325, 0.568, 10.075], [4.951, 3.144, 5.41], [3.866, 0.668, 8.564], [1.1, 3.578, 8.426], [8.564, 9.489, 8.515], [5.426, 1.963, 6.427], [10.177, 0.003, 10.538], [8.453, 1.599, 17.12], [9.339, 2.092, 8.155], [1.422, 2.11, 6.319], [8.844, 5.83, 5.553], [1.598, 0.598, 6.9], [1.317, 7.921, 14.493], [3.725, 0.8, 11.551], [8.387, 8.656, 10.988], [9.036, 8.365, 6.211], [3.95, 5.033, 11.209], [6.899, 2.22, 6.993], [1.183, 7.18, 10.416], [2.257, 0.732, 8.378], [4.193, 6.487, 10.515], [9.442, 9.185, 9.882], [7.51, 6.721, 7.647], [4.508, 1.939, 7.781], [8.569, 0.456, 6.258], [3.765, 5.26, 21.53], [0.367, 8.292, 13.262], [5.689, 4.797, 7.173], [3.497, 4.215, 13.642], [2.621, 10.382, 5.864], [6.006, 6.187, 7.946], [9.541, 4.578, 6.268], [8.461, 1.982, 6.774], [4.648, 7.641, 11.552], [5.423, 6.221, 9.467], [2.738, 7.034, 9.926], [9.264, 9.726, 7.048], [3.291, 3.842, 12.078], [2.838, 7.889, 15.134], [1.624, 3.633, 6.874], [2.12, 0.536, 11.493], [0.567, 0.406, 11.822], [5.227, 0.574, 5.612], [7.574, 6.4, 12.05], [0.638, 4.596, 6.009], [1.708, 3.76, 11.733], [5.017, 7.252, 7.225], [0.349, 9.914, 13.087], [4.934, 8.66, 12.784], [9.304, 4.631, 7.902], [4.519, 5.859, 5.076], [5.155, 7.275, 5.598], [0.322, 10.137, 7.092], [3.05, 3.346, 16.38], [4.47, 10.204, 12.476], [6.736, 7.377, 5.214], [4.386, 8.358, 18.623], [4.384, 8.617, 5.177], [4.37, 9.854, 7.723], [1.127, 7.73, 11.941], [9.878, 3.452, 10.38], [0.285, 4.413, 11.344], [8.979, 3.137, 5.752], [7.026, 3.707, 12.685], [10.008, 3.449, 8.787], [3.937, 2.365, 11.902], [0.527, 5.716, 10.42], [4.121, 2.635, 24.463], [5.963, 3.406, 21.728], [9.364, 1.224, 23.978], [4.123, 1.262, 25.937], [2.374, 3.753, 24.161], [3.397, 0.436, 18.513], [0.622, 2.638, 24.458], [7.689, 2.549, 22.376], [5.982, -0.157, 21.924], [4.149, 2.904, 22.431], [5.87, 1.224, 23.977], [4.119, 6.522, 25.908], [5.66, 6.301, 19.723], [0.676, 7.855, 22.352], [8.111, -0.117, 21.793], [2.376, 9.009, 24.149], [7.932, 5.45, 19.573], [4.019, 8.183, 14.034], [7.622, 4.083, 25.981], [9.698, 8.954, 19.714], [4.118, 4.08, 25.983], [0.625, 7.893, 24.429], [5.87, 5.231, 25.547], [9.37, 3.75, 24.166], [9.612, 1.409, 19.697], [4.127, 9.319, 25.967], [9.374, -0.032, 25.555], [2.294, -0.116, 21.887], [5.869, 3.75, 24.171], [0.624, 4.083, 25.976], [7.624, 7.889, 24.433], [2.538, 9.196, 18.3], [0.621, 6.522, 25.901], [5.867, 6.478, 23.955], [9.026, 4.021, 20.53], [9.384, 8.664, 21.627], [5.879, 9.007, 24.152], [2.374, 6.482, 23.951], [0.575, 2.761, 17.83], [2.557, 1.563, 20.892], [7.619, 1.265, 25.938], [0.626, 9.32, 25.967], [0.623, 1.264, 25.928], [9.396, 1.45, 21.721], [4.126, 7.89, 24.431], [7.619, 6.523, 25.91], [9.724, 5.0, 22.047], [4.078, 7.651, 22.371], [6.592, 9.948, 18.287], [0.453, 2.848, 22.324], [9.366, 6.479, 23.952], [7.628, 9.32, 25.972], [7.57, 7.888, 22.406], [4.415, 5.139, 17.652], [10.702, -0.067, 21.98], [2.373, 5.231, 25.54], [6.945, 5.196, 21.639], [7.619, 2.636, 24.464], [0.995, 7.79, 18.022], [4.159, 1.924, 19.411], [9.371, 5.23, 25.542], [2.768, 6.445, 19.524], [9.394, 6.005, 18.268], [5.876, -0.032, 25.556], [2.377, 1.226, 23.976], [2.385, 6.952, 21.519], [9.374, 9.008, 24.15], [2.377, -0.032, 25.553], [2.341, 8.914, 20.511], [2.411, 3.57, 21.604], [5.866, 6.981, 21.719], [7.37, 4.232, 18.0], [4.129, -0.226, 22.525], [6.254, 7.687, 16.905], [10.566, 1.1, 15.53], [7.739, 5.464, 14.714], [2.921, 8.892, 16.364], [5.864, 8.799, 20.732], [9.741, 7.794, 18.256], [6.573, 8.63, 12.992], [9.611, 1.548, 14.193], [9.252, 6.564, 20.984], [5.55, 2.015, 17.858], [10.47, 1.767, 12.56], [9.09, 8.562, 16.899], [0.176, 8.143, 9.553], [6.139, 8.345, 18.438], [7.645, 7.537, 19.179], [1.154, 5.238, 21.639], [3.033, 6.339, 15.634], [2.641, 4.548, 15.259], [6.505, 3.076, 15.535], [5.389, 3.766, 19.88], [8.305, 0.516, 14.046], [0.777, -0.003, 17.945], [4.1, 5.245, 19.298], [8.069, 4.953, 13.142], [2.941, 3.662, 19.59], [9.909, 4.788, 12.638], [10.172, 1.363, 17.992], [9.016, 3.09, 14.499], [0.985, 4.387, 14.987], [9.28, 7.898, 13.336], [6.97, 2.736, 17.106], [5.638, 1.41, 20.763]]}, "run_times": ["melt and quench of 2 cells with the learned potential PET-MAD, 64 runs (177 atoms): 2,484 to 8,202 s each on 4 vCPUs (AMD EPYC, Intel Xeon).", "r²SCAN relaxation, 128 runs (177 atoms): 149 to 1,150 s each on 16 vCPUs (AMD EPYC, Intel Xeon).", "HSE06 single point, 4 runs (177 atoms): 838 to 1,922 s each on 16 vCPUs (AMD EPYC, Intel Xeon)."]}